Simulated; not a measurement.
{"step": "Al(CH3CH(CH2)CH3)2(Cp)* → Al(CH3CH(CH2)CH3)2* + (Cp)*", "abbreviations": {"CH3CH(CH2)CH3": "isobutyl, C4H9", "Cp": "cyclopentadienyl, C5H5"}, "face": "Ni₂Al₃(10-11)", "about": "Part of a network of reactions for the thermal atomic layer deposition of Ni2Al3 on itself. The slab was cut from the crystal at rev-vdW-DF2's lattice (a = 4.023, c = 4.895 Å), and is 8.5 Å thick, with its lowest 56% of atoms held and Al outermost. In rev-vdW-DF2 it had the lowest surface energy of 27 endings of 9 low-index faces that aren't polar, each in its smallest cell, at chemical potentials midway between those of the film's equilibria with its two neighbouring solids. In rev-vdW-DF2's tests of this slab with Cl, CO and an adatom, a finer k-mesh than the energies' moved an energy of adsorption by up to 0.01 eV (0.9%), a wider cell (where the site was the same) by 0.01 eV (0.9%), and more held layers by 0.04 eV (2.9%), where the percentages are of those energies' mean size.", "method": "Plane-wave PAW DFT in our DFT code. rev-vdW-DF2 made the structures and vibrations, from starts that learned potentials proposed, and r²SCAN+rVV10, optB88-vdW and RPBE are single points on those structures. optB88-vdW is close kin to rev-vdW-DF2, so their agreement shows little, and RPBE has no dispersion, so it binds large fragments too weakly. A star marks what is adsorbed. Each fragment is alone in its cell on a clean face, where a film that grows is crowded and rough. Energies are electronic, with no zero-point energy unless they say so. The slab is Al96Ni48, with its lowest 80 atoms held, in a cell of 1.93 nm² by 27.5 Å, with a dipole correction. Its k-mesh is 2×2 shifted for structures and 3×3 for energies, which are extrapolated from a Gaussian smearing of 0.2 eV. Each energy had a search for lower electronic states. rev-vdW-DF2's also tested for a magnet, and the other methods have spin only where it found one. Wavenumbers are with the slab held still, so by the reduced mass the stretch of a bond to one of its atoms is too low, by up to about half where that atom is much the lighter. Reactants and products are each at their lowest found, and apart, from runs that aren't among those timed here. Free molecules and solids were relaxed in rev-vdW-DF2 too, in cells and meshes of their own, and each method has one cutoff for them and the slab. Atoms count as bonded within 1.22 times the sum of their covalent radii plus 0.1 Å, and hollows of different stacking aren't told apart.", "search": "The learned potential PET-MAD began 32 scans, and refined the lowest, which it also tried at 24 other places. Another learned potential climbed from 32 copies of the lowest tops. DFT tried 4 of the lowest paths, and a lower one may exist. Moves between sites and conformers are taken to be faster than the step. One calculator jumped between all these structures, which is the likely cause of any warning on its trajectory's energy.", "known_errors": ["Against 15 barriers of small molecules on Ru, Rh, Ir and NiAl, derived from measurements (three are those of functionals that match molecular beams, one of them RPBE), the mean absolute error was 0.41 eV (46% of the mean size) in rev-vdW-DF2, 0.50 (55%) in r²SCAN+rVV10, 0.35 (39%) in optB88-vdW and 0.16 (18%) in RPBE. On average rev-vdW-DF2 put the 7 from the gas 0.56 eV (77%) too low, the 5 splittings on the surface 0.29 eV (31%) too low and the 3 recombinations 0.28 eV (22%) too high. In rev-vdW-DF2, 29 differences between them of over 0.2 eV (0.87 on average) were 58% off, and 86% had the right sign. So rev-vdW-DF2 missed our pass mark (0.2 eV and 25%, with differences under 50% off and 85% right in sign). RPBE met it. Trends between faces are barely tested. No measured case had a halogen, a precursor or a large ligand, or was on Mo or a silicide.", "In all 26 whole reactions that were checked against tabulated enthalpies (of metal halides, carbonyls and RuO₄), all four methods put the way from the gaseous precursor to the film too far uphill, by a mean 1.6 to 1.9 eV a molecule (47% to 57% of the mean size). Their spread doesn't show this error, and how it's shared among the steps is unknown.", "A random 162 steps were searched again on PET-MAD alone, about three times as hard and from another seed. In rev-vdW-DF2 its top was over 0.1 eV lower (about 14% of a typical barrier) in 24, and that much higher in 11. Only 10 of the lower ones were converged saddles that lead to the products, and those were at most 0.5 eV lower.", "As a test of the program alone, VASP made r²SCAN+rVV10 single points on the same structures for 1099 steps of smaller fragments without spin. Its barriers differed from our DFT code's by a mean 0.004 eV (0.6% of their mean size), and by at most 0.03."], "outcome": "The top is a saddle that was converged on DFT's forces, with a negative curvature along its mode. DFT relaxations from its two sides gave the structures before and after it. Those could stop at 0.05 eV/Å, so either may be a shelf and no true minimum.", "top_above_the_reactants_eV": {"rev-vdW-DF2": 0.24, "r²SCAN+rVV10": 0.35, "optB88-vdW": 0.25, "RPBE": 0.06, "range": "0.29 eV, 129% of their mean size (0.11 eV without RPBE)"}, "top_above_the_free_molecule_eV": {"rev-vdW-DF2": -1.81, "r²SCAN+rVV10": -1.81, "optB88-vdW": -1.91, "RPBE": -0.06, "range": "1.85 eV, 132% of their mean size (0.10 eV without RPBE)", "signs": "agree"}, "reaction_energy_eV": {"rev-vdW-DF2": -0.61, "r²SCAN+rVV10": -0.63, "optB88-vdW": -0.59, "RPBE": -0.79, "range": "0.20 eV, 31% of their mean size (0.04 eV without RPBE)", "signs": "agree"}, "rates": {"about": "By transition-state theory, at kT/h over the highest in free energy of the top and the two sides, with no tunnelling, diffusion or count of equivalent paths. Where two fragments meet, a constant is per site, and is to be multiplied by both coverages. The adsorbate's atoms vibrate harmonically on a rigid slab, with imaginary modes and those under 50 cm⁻¹ raised to that, which understates the entropy of what is loosely bound.", "°C": [200, 300, 400], "forward": {"rev-vdW-DF2_zero_point_change_to_the_top_eV": 0.02, "rev-vdW-DF2_prefactor_over_the_top_at_300_°C_per_s": "5.2e+12", "log10_rate_constant_per_s": {"rev-vdW-DF2": [9.9, 10.4, 10.8], "r²SCAN+rVV10": [8.8, 9.5, 10.0], "optB88-vdW": [9.9, 10.4, 10.8], "RPBE": [11.9, 12.1, 12.2], "range": [3.1, 2.6, 2.2], "range_without_RPBE": [1.1, 0.9, 0.8]}}, "backward": {"rev-vdW-DF2_zero_point_change_to_the_top_eV": 0.03, "rev-vdW-DF2_prefactor_over_the_top_at_300_°C_per_s": "5.1e+12", "log10_rate_constant_per_s": {"rev-vdW-DF2": [3.3, 4.9, 6.1], "r²SCAN+rVV10": [1.9, 3.8, 5.1], "optB88-vdW": [3.5, 5.1, 6.3], "RPBE": [3.3, 5.0, 6.1], "range": [1.6, 1.3, 1.2], "range_without_RPBE": [1.6, 1.3, 1.2]}}, "from_the_gas": {"about": "Of an ideal gas that is trapped at every collision, and then either leaves or takes this step, on 15 sites a nm².", "collisions_per_site_and_s_at_10_Pa": [5600.0, 5100.0, 4700.0], "log10_chance_per_collision": {"rev-vdW-DF2": [0.0, 0.0, 0.0], "r²SCAN+rVV10": [0.0, 0.0, 0.0], "optB88-vdW": [0.0, 0.0, 0.0], "RPBE": [-6.6, -6.7, -6.7], "range": [6.6, 6.7, 6.7], "range_without_RPBE": [0.0, 0.0, 0.0]}}}, "in_rev-vdW-DF2": {"apart": {"Al(CH3CH(CH2)CH3)2(Cp)*": "Al to 2 Al; C to 1 Al (×4)", "Al(CH3CH(CH2)CH3)2*": "Al to 4 Al; C to 1 Al", "(Cp)*": "C to 1 Al (×3)"}, "along_the_path": {"before": {"eV_against_the_top_on_the_structures_mesh": -0.03, "parting_Al1–C32_Å": 2.31, "bonded": "Al to 3 Al; C to 1 Al (×3)"}, "top": {"eV_against_the_top_on_the_structures_mesh": 0.0, "parting_Al1–C32_Å": 2.66, "bonded": "Al to 4 Al; C to 1 Al (×3)"}, "after": {"eV_against_the_top_on_the_structures_mesh": -0.15, "parting_Al1–C32_Å": 3.67, "bonded": "Al to 3 Al; C to 1 Al (×3)"}}, "at_the_top": {"bonds_to_the_slab_Å": {"Al1–Al(s)": [2.73, 2.9, 2.94, 2.94], "C30–Al(s)": [2.08], "C32–Al(s)": [2.12], "C34–Al(s)": [2.09]}, "own_bonds_Å": {"Al1–C2": 2.03, "C2–C5": 1.53, "C5–C7": 1.53, "C5–C11": 1.53, "Al1–C15": 2.02, "C15–C18": 1.54, "C18–C20": 1.53, "C18–C24": 1.53, "C28–C30": 1.48, "C30–C32": 1.56, "C32–C34": 1.56, "C28–C36": 1.37, "C34–C36": 1.48}, "bader_charge_e": -1.84, "bader_charges_e": {"Al1": 1.55, "C2": -0.66, "C5": 0.09, "C7": 0.02, "C11": 0.02, "C15": -0.65, "C18": 0.09, "C20": 0.03, "C24": 0.02, "C28": -0.12, "C30": -0.54, "C32": -0.65, "C34": -0.54, "C36": -0.12}, "work_function_eV": {"clean": 3.88, "with_it": 3.81}, "largest_move_of_a_slab_atom_Å": 0.34, "wavenumbers_cm-1": "60i 17 39 46 56 58 73 84 87 110 126 139 160 170 207 217 221 222 257 261 294 316 318 336 347 359 371 406 419 542 555 568 574 604 660 674 725 760 793 809 814 830 884 893 895 897 926 934 938 938 948 981 989 993 1010 1048 1052 1062 1080 1103 1132 1140 1153 1157 1178 1184 1195 1228 1288 1297 1301 1303 1313 1338 1344 1359 1360 1373 1389 1421 1429 1430 1435 1445 1447 1449 1450 1485 2828 2845 2872 2876 2879 2889 2896 2917 2923 2924 2930 2958 2970 2983 2985 2986 2988 2992 2993 2997 2999 3078 3098", "structure_Å": "Al1 0.00 0.00 2.16; C2 0.64 1.73 3.01; H3 -0.24 1.95 3.66; H4 0.62 2.56 2.27; C5 1.92 1.85 3.83; H6 2.78 1.56 3.19; C7 2.16 3.31 4.25; H8 1.33 3.67 4.88; H9 3.10 3.42 4.83; H10 2.23 3.96 3.37; C11 1.91 0.95 5.07; H12 1.78 -0.12 4.81; H13 1.07 1.23 5.73; H14 2.84 1.04 5.64; C15 -1.19 -1.02 3.43; H16 -2.13 -1.32 2.92; H17 -1.48 -0.17 4.08; C18 -0.70 -2.19 4.30; H19 0.40 -2.12 4.45; C20 -1.35 -2.16 5.69; H21 -2.44 -2.22 5.60; H22 -1.00 -3.00 6.31; H23 -1.10 -1.22 6.22; C24 -0.99 -3.54 3.63; H25 -0.56 -4.38 4.19; H26 -2.07 -3.70 3.54; H27 -0.58 -3.57 2.60; C28 4.47 -2.16 2.55; H29 5.53 -2.13 2.82; C30 3.70 -0.97 2.14; H31 3.87 -0.09 2.78; C32 2.22 -1.47 2.12; H33 1.74 -1.14 3.07; C34 2.31 -3.03 2.14; H35 1.56 -3.51 2.78; C36 3.71 -3.30 2.55; H37 4.07 -4.29 2.82; Al(s) 0.94 1.64 -0.10; Al(s) -1.14 -1.46 -0.08; Al(s) -1.78 1.19 0.14; Al(s) 1.55 -1.03 0.16; Al(s) 4.35 -0.53 0.20; Al(s) 2.15 -3.80 0.21"}}, "notes": ["Whatever has over nine atoms other than H is in a wider cell than the rest. Each energy is taken against its own cell's clean slab.", "No barrier was sought between the gas and its adsorbed state."], "notes_on_the_results": {"doubts": ["Al(CH3CH(CH2)CH3)2(Cp)* has a ring that lies on the slab, and holds its Al by only one carbon, so it's well on the way to splitting."]}, "run_times": ["a search for a fragment's poses with the learned potential PET-MAD (181 atoms): 3,200 s on 16 vCPUs (Intel Xeon).", "a search for a step's saddles with the learned potential PET-MAD (181 atoms): 3,573 s on 16 vCPUs (AMD EPYC).", "rev-vdW-DF2 search for a saddle and its ends in our DFT code, with the learned potential PET-MAD choosing the steps, 2 runs (181 atoms): 860 to 2,575 s each on 16 vCPUs (AMD EPYC, Intel Xeon).", "rev-vdW-DF2 relaxation of a slab in our DFT code (144 atoms): 128 s on 16 vCPUs (Intel Xeon).", "rev-vdW-DF2 single point on a slab in our DFT code, with a search for lower electronic states, 2 runs (144 atoms): 99 to 707 s each on 16 vCPUs (AMD EPYC, Intel Xeon).", "r²SCAN+rVV10 single point on a slab in our DFT code, with a search for lower electronic states, 2 runs (144 to 181 atoms): 380 to 538 s each on 16 vCPUs (Intel Xeon).", "optB88-vdW single point on a slab in our DFT code, with a search for lower electronic states, 2 runs (144 to 181 atoms): 102 to 137 s each on 16 vCPUs (AMD EPYC).", "RPBE single point on a slab in our DFT code, with a search for lower electronic states, 2 runs (144 to 181 atoms): 76 to 199 s each on 16 vCPUs (AMD EPYC, Intel Xeon).", "searches for saddles and their ends with a learned potential, and not DFT (181 atoms): 33 s on one shared H100.", "a run of our DFT code that needed more memory (181 atoms): 355 s on 16 vCPUs (Intel Xeon).", "rev-vdW-DF2 single point on a slab in our DFT code, with a search for lower electronic states (181 atoms): 722 s on 32 vCPUs (Intel Xeon).", "rev-vdW-DF2 force constants of an adsorbate by finite differences in our DFT code, 7 runs (181 atoms): 1,043 to 2,651 s each on 16 vCPUs (AMD EPYC, Intel Xeon)."]}